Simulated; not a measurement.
{"formula": "K3HgO", "space_group": "P2_1/m", "property": "band gap", "method": {"name": "HSE06, without phonons or spin–orbit coupling, but for the values that name the coupling", "program": "dft", "known_error": "In our tests HSE06 closed several narrow gaps, of up to 0.3 eV, and an optical one of 0.75 eV. A zero can also be false where the real crystal has a lower symmetry."}, "notes": ["The calculation keeps the crystal's symmetry, so it could miss a gap that needs orbitals or charges to order, or atoms to pair."], "caution": "The crystal's structure or ground state is in some doubt; see the notes after the results.", "values": {"band_gap_eV": 0.0, "band_gap_with_spin_orbit_eV": 0.0}, "structure": {"cell": {"a": 6.745, "b": 4.192, "c": 10.161, "beta": 101.64}, "sites": [["K", "2e", 0.0367, 0.25, 0.1174], ["K", "2e", 0.5413, 0.25, 0.1209], ["K", "2e", 0.6568, 0.25, 0.6559], ["Hg", "2e", 0.1349, 0.25, 0.5668], ["O", "2e", 0.7215, 0.25, 0.9094]], "relaxed_in": "r²SCAN+rVV10", "starting_structure": "a calculated one from the Alexandria database"}, "ground_state": {"method": "r²SCAN+rVV10", "program": "dft", "energy_above_hull_meV_per_atom": 43, "band_gap_eV": 0.0, "band_gap_with_spin_orbit_eV": 0.0, "magnetic_order": "none"}, "notes_on_the_results": {"notes": ["The valence and conduction bands overlap, by at least 0.38 eV.", "When HSE06 is made self-consistent with spin–orbit coupling, any gap is still under 0.05 eV.", "The remaining notes are on the crystal's structure and ground state.", "The crystal's relaxation began in space group P2_1 with 10 atoms in the primitive cell, and ended within 0.03 Å of the higher symmetry of space group P2_1/m.", "The ground state's bands, in r²SCAN+rVV10, touch or overlap only slightly, and that functional can close a real gap."]}, "run_times": {"this_property": ["HSE06 single point with band energies (10 atoms, 70 k-points, bands at 9 k-points): 26 s on 16 vCPUs (AMD EPYC).", "HSE06+SOC single point with band energies (10 atoms, 70 k-points, bands at 2 k-points): 4.3 min on 32 vCPUs (Intel Xeon).", "Together these used 2.4 vCPU-hours."]}}